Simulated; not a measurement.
{"formula": "RbSmO2", "space_group": "R-3m", "property": "point defect", "of": {"defect": "O vacancy"}, "method": {"name": "DD-RSH-CAM supercell at one k-point, with the atoms held where r²SCAN left them after a search in PBEsol, and corrected for its size", "program": "VASP 6.6.1, with our DFT code for the band gap and the permittivities, and pydefect 0.10.1 for the correction", "known_error": "Seven anion vacancies' levels were 0.2 eV from measured ones on average."}, "notes": ["Charges from +2 to 0 were calculated, in a supercell of 48 atoms whose images lie 9.9 Å apart. There, at one mean-value k-point, away from Γ, VASP relaxed five defect structures with PBEsol, and then, with r²SCAN, the best at each charge that the defect held. A relaxation stops, often at its first step in the second functional, once it is predicted to gain under 4 meV more in the first or 8 meV in the second, and that gain is counted. One that runs out of steps may have up to 50 meV left. The size correction (after Kumagai and Oba) uses a static permittivity of 10.3 to 19.0 by axis.", "In our tests on nine oxides of Zn, Cd or main-group metals, DD-RSH-CAM's gap was always wider than the measured one, by 0.7 eV on average. So this gap may be too wide, and levels may lie nearer one edge or both than is given.", "The remaining notes are on the crystal's structure and ground state.", "Sm is calculated as trivalent, with its 4f electrons held in the core, so their moment and levels are left out. Its PAW file is pslibrary's, regenerated with an added f projector that was set by agreement with VASP.", "Sm's empty 4f level may really lie below the conduction band, and narrow the gap.", "The gap in r²SCAN is usually too narrow, unless a real 4f level lies inside it."], "caution": "Some of these results are doubtful; see the notes after them.", "values": {"host_band_gap_eV": 6.52, "stable_charges": [2, 1, 0], "further_charges_may_be_stable": true, "transition_levels": [{"charges": "+2/+1", "above_valence_band_eV": 3.86, "below_conduction_band_eV": 2.66}, {"charges": "+1/0", "above_valence_band_eV": 5.28, "below_conduction_band_eV": 1.25}]}, "structure": {"cell": {"a": 3.582, "c": 19.619}, "sites": [["Rb", "3a", 0, 0, 0], ["Sm", "3b", 0, 0, 0.5], ["O", "6c", 0, 0, 0.2267]], "relaxed_in": "r²SCAN", "starting_structure": "a measured one from the Crystallography Open Database"}, "ground_state": {"method": "r²SCAN", "program": "our DFT code", "energy_above_hull_meV_per_atom": 0, "magnetic_order_without_4f_moments": "none"}, "notes_on_the_results": {"notes": ["VASP then ran DD-RSH-CAM on three of the defect's structures and on the perfect cell, with the atoms held. Those are the states that were stable in r²SCAN or might become so, and the hybrid hasn't tested any other charge. The valence-band top is the perfect cell's highest level, moved by r²SCAN's step from its k-point to the true top, and the gap of 6.5 eV is DD-RSH-CAM's by our DFT code. The 4f electrons of Sm are held in the core, so any band edge, level or trapping that they would bring is left out. DD-RSH-CAM's share of exact exchange falls from 100% at short range to 28% at long range, which is the inverse of the crystal's electronic permittivity, and is half way between at 0.4 Å.", "As the Fermi level rises through the gap, the defect's charge goes from +2 to +1, then 0. (+2/+1) lies 3.86 eV above the valence-band top and 2.66 eV below the conduction-band bottom. (+1/0) lies 5.28 eV above the valence-band top and 1.25 eV below the conduction-band bottom. No negative state was found to be stable in the gap.", "Counting from the valence-band top, the study from r²SCAN's energies, in HSE06's gap of 4.9 eV, has (+2/+1) at 2.68 eV; (+1/0) at 4.22 eV. That puts (+2/+1) 2.25 eV and (+1/0) 0.71 eV below HSE06's conduction-band bottom.", "At a charge of +2, its 3 nearest Sm (at first 2.38 Å away) move about 0.25 Å outwards. At a charge of +1, with one unpaired electron and 78% of the atoms' spin on three Rb and three Sm, its 3 nearest Sm (at first 2.38 Å away) move about 0.15 Å outwards. At a charge of 0, its 3 nearest Sm (at first 2.38 Å away) move about 0.1 Å outwards.", "At a charge of +2, DD-RSH-CAM leaves a force of 1.1 eV/Å, net of any in the perfect cell, on an atom, so that state might gain up to some tenths of an eV by relaxing.", "No run was made at a negative charge, since the search stops where PBEsol shows no level of the defect's own for more electrons, so such a state isn't ruled out.", "Another form of this crystal is 1 meV per atom lower, so this one may be unstable to a distortion that this supercell can't hold."]}, "run_times": {"this_property": ["Our DFT code, r²SCAN DFPT permittivity and Born charges with their ground state (4 atoms, 196 k-points, 256-point k-mesh for the field's response in a reduced basis, 672-point k-mesh for the sum of the electric susceptibility): 92 s on 4 vCPUs (AMD EPYC).", "Our DFT code, RPA@r²SCAN dielectric matrix at one q-point with its ground state (4 atoms, 16 k-points, 652 empty bands, 150 eV screening cutoff): 8 s on 4 vCPUs (Intel Xeon).", "Our DFT code, DD-RSH-CAM single point (4 atoms, 81 k-points): 13 s on 16 vCPUs (Intel Xeon).", "Our DFT code, DD-RSH-CAM's screened stand-in single point with band energies (4 atoms, 81 k-points, bands at 3 k-points): 20 s on 16 vCPUs (Intel Xeon).", "Our DFT code, r²SCAN single point (4 atoms, 196 k-points): 5 s on 4 vCPUs (Intel Xeon).", "Our DFT code, HSE06 single point with band energies (4 atoms, 81 k-points, bands at 3 k-points): 22 s on 16 vCPUs (Intel Xeon).", "Our DFT code, r²SCAN single point with band energies (4 atoms, 256 k-points, bands at 4 k-points): 4 s on 4 vCPUs (Intel Xeon).", "Our DFT code, r²SCAN DFPT Γ-point phonons, permittivity and Born charges with their ground state (4 atoms, 196 k-points, 256-point k-mesh for the field's response in a reduced basis, 672-point k-mesh for the sum of the electric susceptibility): 3.6 min on 4 vCPUs (Intel Xeon).", "pydefect, finite-size charge corrections, 7 runs: 2 s each on 4 vCPUs, summing to 14 s.", "Its runs, timed or not, include those on the perfect crystal, and the semilocal search for the defect's structures."]}}